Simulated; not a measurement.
{"series": "Responses to fields and strains: Fluorite oxides with 2 Sn on cation sites, in a cell of 32 formula units, as a (111) film at +2% strain", "what_changes": "the host", "about": "These values are gathered from the members' own records, and the series may have further members that aren't given here. A pair of members is compared in the methods that have both. The methods disagree on it if two put it in opposite orders, each by more than any stated margin, and it's otherwise too close to tell if one is within that margin. Signs are counted likewise. A percentage is null where the mean size is within the margin. Agreement between methods doesn't show that they're right.", "quantities": [{"quantity": "the polar phase's static permittivity normal to the film", "methods_and_checks": ["DFT, for one domain at 0 K, from structures that the learned potential PET-MAD proposed. Each functional has its own relaxations. Against measurements, the static permittivity of stress-free cells in r²SCAN+rVV10 had errors of −31 to +145% (8 values) in HfO2 and its alloys and −11 to +27% (6 values) in ZrO2 and its alloys."], "members": [{"member": "Hf0.5Zr0.5O2", "r²SCAN+rVV10": 23.3, "r²SCAN": 24.5, "PBEsol": 24.7, "LDA": 23.1}, {"member": "HfO2", "r²SCAN+rVV10": 21.2, "r²SCAN": 22.2, "PBEsol": 22.6, "LDA": 21.3}, {"member": "ZrO2", "r²SCAN+rVV10": 26.0, "r²SCAN": 27.2, "PBEsol": 27.3, "LDA": 25.4}], "agreement": {"margin": 0.3, "all methods": {"on_each_member's_sign": {"agree": 3, "disagree": 0}, "on_each_pair's_order": {"agree": 3, "disagree": 0}}, "r²SCAN against r²SCAN+rVV10": {"on_each_member's_sign": {"agree": 3, "disagree": 0}, "on_each_pair's_order": {"agree": 3, "disagree": 0}, "mean_difference": 1.13, "mean_absolute_difference_as_percent_of_the_mean_size": 4.8, "mean_absolute_difference_in_changes_between_members_as_percent_of_their_mean_size": 4.2}, "PBEsol against r²SCAN+rVV10": {"on_each_member's_sign": {"agree": 3, "disagree": 0}, "on_each_pair's_order": {"agree": 3, "disagree": 0}, "mean_difference": 1.37, "mean_absolute_difference_as_percent_of_the_mean_size": 5.8, "mean_absolute_difference_in_changes_between_members_as_percent_of_their_mean_size": 2.1}, "LDA against r²SCAN+rVV10": {"on_each_member's_sign": {"agree": 3, "disagree": 0}, "on_each_pair's_order": {"agree": 3, "disagree": 0}, "mean_difference": -0.233, "mean_absolute_difference_as_percent_of_the_mean_size": 1.3, "mean_absolute_difference_in_changes_between_members_as_percent_of_their_mean_size": 14.6}}}, {"quantity": "the polar phase's e33, in C/m²", "methods_and_checks": ["DFT, for one domain at 0 K, from structures that the learned potential PET-MAD proposed. Each functional has its own relaxations. Signs are for an axis along the polarisation, as counted from the fluorite structure. This quantity wasn't checked against measurements in HfO2 or ZrO2."], "members": [{"member": "Hf0.5Zr0.5O2", "r²SCAN+rVV10": -2.02, "r²SCAN": -2.11, "PBEsol": -1.92, "LDA": -1.92}, {"member": "HfO2", "r²SCAN+rVV10": -1.96, "r²SCAN": -2.07, "PBEsol": -1.86, "LDA": -1.77}, {"member": "ZrO2", "r²SCAN+rVV10": -2.06, "r²SCAN": -2.01, "PBEsol": -1.97, "LDA": -2.1}], "agreement": {"margin": 0.015, "all methods": {"on_each_member's_sign": {"agree": 3, "disagree": 0}, "on_each_pair's_order": {"agree": 1, "disagree": 2}}, "r²SCAN against r²SCAN+rVV10": {"on_each_member's_sign": {"agree": 3, "disagree": 0}, "on_each_pair's_order": {"agree": 1, "disagree": 2}, "mean_difference": -0.05, "mean_absolute_difference_as_percent_of_the_mean_size": 4.1, "mean_absolute_difference_in_changes_between_members_as_percent_of_their_mean_size": 160.0}, "PBEsol against r²SCAN+rVV10": {"on_each_member's_sign": {"agree": 3, "disagree": 0}, "on_each_pair's_order": {"agree": 3, "disagree": 0}, "mean_difference": 0.0967, "mean_absolute_difference_as_percent_of_the_mean_size": 4.8, "mean_absolute_difference_in_changes_between_members_as_percent_of_their_mean_size": 10.0}, "LDA against r²SCAN+rVV10": {"on_each_member's_sign": {"agree": 3, "disagree": 0}, "on_each_pair's_order": {"agree": 3, "disagree": 0}, "mean_difference": 0.0833, "mean_absolute_difference_as_percent_of_the_mean_size": 5.5, "mean_absolute_difference_in_changes_between_members_as_percent_of_their_mean_size": 230.0}}}, {"quantity": "the polar phase's d33 with its plane clamped, in pm/V", "methods_and_checks": ["DFT, for one domain at 0 K, from structures that the learned potential PET-MAD proposed. Each functional has its own relaxations. Signs are for an axis along the polarisation, as counted from the fluorite structure. This quantity wasn't checked against measurements in HfO2 or ZrO2."], "members": [{"member": "Hf0.5Zr0.5O2", "r²SCAN+rVV10": -2.1, "r²SCAN": -2.67, "PBEsol": -1.78, "LDA": -1.16}, {"member": "HfO2", "r²SCAN+rVV10": -1.82, "r²SCAN": -2.45, "PBEsol": -1.62, "LDA": -0.94}, {"member": "ZrO2", "r²SCAN+rVV10": -1.61, "r²SCAN": -1.73, "PBEsol": -1.33, "LDA": -0.86}], "agreement": {"margin": 0.05, "all methods": {"on_each_member's_sign": {"agree": 3, "disagree": 0}, "on_each_pair's_order": {"agree": 3, "disagree": 0}}, "r²SCAN against r²SCAN+rVV10": {"on_each_member's_sign": {"agree": 3, "disagree": 0}, "on_each_pair's_order": {"agree": 3, "disagree": 0}, "mean_difference": -0.44, "mean_absolute_difference_as_percent_of_the_mean_size": 23.9, "mean_absolute_difference_in_changes_between_members_as_percent_of_their_mean_size": 104.1}, "PBEsol against r²SCAN+rVV10": {"on_each_member's_sign": {"agree": 3, "disagree": 0}, "on_each_pair's_order": {"agree": 3, "disagree": 0}, "mean_difference": 0.267, "mean_absolute_difference_as_percent_of_the_mean_size": 14.5, "mean_absolute_difference_in_changes_between_members_as_percent_of_their_mean_size": 24.5}, "LDA against r²SCAN+rVV10": {"on_each_member's_sign": {"agree": 3, "disagree": 0}, "on_each_pair's_order": {"agree": 3, "disagree": 0}, "mean_difference": 0.857, "mean_absolute_difference_as_percent_of_the_mean_size": 46.5, "mean_absolute_difference_in_changes_between_members_as_percent_of_their_mean_size": 38.8}}}, {"quantity": "the tetragonal phase's static permittivity normal to the film, with its fourfold axis at about 55° to the film's normal", "methods_and_checks": ["DFT, for one domain at 0 K, from structures that the learned potential PET-MAD proposed. Each functional has its own relaxations. Against measurements, the static permittivity of stress-free cells in r²SCAN+rVV10 had errors of −31 to +145% (8 values) in HfO2 and its alloys and −11 to +27% (6 values) in ZrO2 and its alloys."], "members": [{"member": "Hf0.5Zr0.5O2", "note": "In every method the tetragonal cell has distorted with the cell's own period, and only 43 to 53% of the Hf and Zr that could have eight bonds keep them. That can halve its permittivity.", "r²SCAN+rVV10": 27.4, "r²SCAN": 28.8, "PBEsol": 28.4, "LDA": 26.4}, {"member": "HfO2", "note": "In every method the tetragonal cell has distorted with the cell's own period, and only 40 to 53% of the Hf and Zr that could have eight bonds keep them. That can halve its permittivity.", "r²SCAN+rVV10": 27.8, "r²SCAN": 28.6, "PBEsol": 27.1, "LDA": 26.5}, {"member": "ZrO2", "note": "In every method the tetragonal cell has distorted with the cell's own period, and only 60 to 70% of the Hf and Zr that could have eight bonds keep them. That can halve its permittivity.", "r²SCAN+rVV10": 30.3, "r²SCAN": 31.0, "PBEsol": 31.5, "LDA": 28.9}], "agreement": {"margin": 0.3, "all methods": {"on_each_member's_sign": {"agree": 3, "disagree": 0}, "on_each_pair's_order": {"agree": 2, "disagree": 1}}, "r²SCAN against r²SCAN+rVV10": {"on_each_member's_sign": {"agree": 3, "disagree": 0}, "on_each_pair's_order": {"agree": 2, "disagree": 0, "too_close_to_tell": 1}, "mean_difference": 0.967, "mean_absolute_difference_as_percent_of_the_mean_size": 3.4, "mean_absolute_difference_in_changes_between_members_as_percent_of_their_mean_size": 24.1}, "PBEsol against r²SCAN+rVV10": {"on_each_member's_sign": {"agree": 3, "disagree": 0}, "on_each_pair's_order": {"agree": 2, "disagree": 1}, "mean_difference": 0.5, "mean_absolute_difference_as_percent_of_the_mean_size": 3.4, "mean_absolute_difference_in_changes_between_members_as_percent_of_their_mean_size": 65.5}, "LDA against r²SCAN+rVV10": {"on_each_member's_sign": {"agree": 3, "disagree": 0}, "on_each_pair's_order": {"agree": 2, "disagree": 0, "too_close_to_tell": 1}, "mean_difference": -1.23, "mean_absolute_difference_as_percent_of_the_mean_size": 4.3, "mean_absolute_difference_in_changes_between_members_as_percent_of_their_mean_size": 13.8}}}, {"quantity": "the monoclinic phase's static permittivity normal to the film, with its long axis (when stress-free) at about 55° to the film's normal, its twofold axis at about 55° to the film's normal and the normal within its obtuse angle", "methods_and_checks": ["DFT, for one domain at 0 K, from structures that the learned potential PET-MAD proposed. Each functional has its own relaxations. Against measurements, the static permittivity of stress-free cells in r²SCAN+rVV10 had errors of −31 to +145% (8 values) in HfO2 and its alloys and −11 to +27% (6 values) in ZrO2 and its alloys."], "members": [{"member": "Hf0.5Zr0.5O2", "r²SCAN+rVV10": 20.1, "r²SCAN": 20.5, "PBEsol": 21.0, "LDA": 19.9}, {"member": "HfO2", "r²SCAN+rVV10": 18.9, "r²SCAN": 19.3, "PBEsol": 19.8, "LDA": 18.9}, {"member": "ZrO2", "r²SCAN+rVV10": 21.5, "r²SCAN": 21.9, "PBEsol": 22.3, "LDA": 21.0}], "agreement": {"margin": 0.2, "all methods": {"on_each_member's_sign": {"agree": 3, "disagree": 0}, "on_each_pair's_order": {"agree": 3, "disagree": 0}}, "r²SCAN against r²SCAN+rVV10": {"on_each_member's_sign": {"agree": 3, "disagree": 0}, "on_each_pair's_order": {"agree": 3, "disagree": 0}, "mean_difference": 0.4, "mean_absolute_difference_as_percent_of_the_mean_size": 2.0, "mean_absolute_difference_in_changes_between_members_as_percent_of_their_mean_size": 0.0}, "PBEsol against r²SCAN+rVV10": {"on_each_member's_sign": {"agree": 3, "disagree": 0}, "on_each_pair's_order": {"agree": 3, "disagree": 0}, "mean_difference": 0.867, "mean_absolute_difference_as_percent_of_the_mean_size": 4.3, "mean_absolute_difference_in_changes_between_members_as_percent_of_their_mean_size": 3.8}, "LDA against r²SCAN+rVV10": {"on_each_member's_sign": {"agree": 3, "disagree": 0}, "on_each_pair's_order": {"agree": 3, "disagree": 0}, "mean_difference": -0.233, "mean_absolute_difference_as_percent_of_the_mean_size": 1.2, "mean_absolute_difference_in_changes_between_members_as_percent_of_their_mean_size": 19.2}}}]}